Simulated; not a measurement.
{"title": "Diffusion of Sb through TaC, by C vacancies", "series": ["Guests in TaC, on the C site", "Sb in conducting carbides, on a non-metal's site"], "method": "Plane-wave PAW DFT in our DFT code, in a neutral periodic cell of the ideal crystal, of fixed size, at 0 K, with no zero-point energy or spin–orbit coupling. The learned potentials PET-MAD-S 1.6 and PET-OMat-S 1.0 proposed starting structures, and give none of the values. r²SCAN relaxed them with quicker settings: a 2×2×2 k-mesh, a smearing of 0.2 eV, coarser grids, larger cores for a host's late metals, and plane waves that fade out around 390 eV. r²SCAN's energies are single points at those structures, on a 5×5×5 mesh (interpolated from a coarser one) with that cutoff at 390 eV and a search for lower electronic and magnetic states, and are extrapolated from a smearing of 0.1 eV to none. PBEsol, RPBE and optB86b-vdW gave single points on the coarse mesh, with spin only where r²SCAN has moments and with those structures stretched to each one's own lattice, and take r²SCAN's correction for the mesh. Tantalum has 13 valence electrons.", "search": "As the barrier was high, each potential led a search of its own. In the one that is kept, the potential found 8 forms and tried 88 paths between them. Over both, r²SCAN made 16 relaxations, screened the saddles that could matter by single points, and made 14 climbing-image elastic bands, from bent starts. No saddle's vibrations were calculated. The search allows one vacancy, within 5.7 Å of the guest, and at most one host atom on a wrong site, so it leaves out clusters of vacancies. This is diffusion through the perfect lattice, while in a real film grain boundaries are often much faster.", "definitions": "The migration barrier is the highest saddle of the lowest path found on which the guest can travel without end, over the defect's lowest form. The pair has to travel as a whole, so the vacancy must also get round the guest, or leave it and come back. A binding energy is positive where the two attract. The activation energies are the highest saddle over the lone guest on its site, with and without the cost of making the vacancy, and hold at low temperature while few guests are paired. But where a vacancy costs less than the binding energy, most guests on these sites are paired in equilibrium, so the one with equilibrium vacancies counts from the pair, and equals the migration barrier. Clusters aren't allowed for. A guest that prefers another sort of site has to pay that difference too. A removed host atom goes to a reservoir at either of two limits. Each is where the host meets that pure element (body-centred cubic Ta; diamond) or, if that comes first, where the other element's vacancies cost nothing. Each method has its own limits, which are named as in r²SCAN. These are outer bounds, which ignore antisites, the host's other compounds and any that the guest would form. A relaxation volume is by how much the defect would swell a free crystal, and directions are on the conventional cell's three axes.", "known_errors": "Against measurements, the main method's activation energies with equilibrium vacancies, taken at a pure element's chemical potential or midway between the two and not at these records' narrower limits, were 51% off on average (2.25 eV, and at worst 101% too high, for Mo in MoSi₂) for 10 cases in TiC, ZrC, NbC, NiAl, MoSi₂, TiSi₂, CoSi₂ and TiN, and 9 were too high. That misses our mark for the values. The other functionals erred alike. The cell's size and the search's limits explain a part. The rest, which wasn't tested, is probably that real samples are off stoichiometry, and diffuse by clusters of defects or along boundaries. So diffusion in a real film may be many decades faster. The barrier wasn't checked apart from the other terms. In tests, a final mesh 1.6 times as dense moved 9 barriers by 0.01 eV on average (0.4% of their size, and 0.03 eV at most), and 21 vacancies' formation energies by 0.03 eV on average (1.4% of their size, and 0.13 eV at most). Cells of twice the size moved 14 barriers by 0.09 eV on average (3.0% of their size, and 0.39 eV at most), and 12 vacancies' formation energies by 0.07 eV on average (2.3% of their size, and 0.29 eV at most). VASP in our DFT code's place moved 7 barriers by 0.01 eV on average (0.3% of their size, and 0.02 eV at most), and 4 vacancies' formation energies by 0.01 eV on average (0.3% of their size, and 0.02 eV at most). The search can miss a lower path or form. Of 53 routes that a test searched again, twice as hard and with other potentials, 4 ended with a saddle or a resting form over 0.1 eV lower, and 2 with one that much higher, by up to 23% of the barrier. Binding energies are less sure in proportion. The denser mesh moved 7 of them by 0.03 eV on average (9% of their size, and 0.06 eV at most), and the larger cells moved 10 by 0.04 eV (10%, and 0.14 eV at most).", "doubts": ["Some of these results are doubtful; see the notes after them."], "host": {"name": "TaC", "structure": "rock salt", "space_group": "Fm-3m (225)", "r²SCAN lattice constants, Å": [4.462, 4.462, 4.462], "r²SCAN bulk modulus, GPa": 336, "supercell": "128 sites, at least 12.62 Å from their images", "formation energy, eV per atom": {"r²SCAN": -0.74, "PBEsol": -0.68, "RPBE": -0.65, "optB86b-vdW": -0.7}, "r²SCAN mean Bader charges, e": {"Ta": 2.01, "C": -2.01}, "r²SCAN chemical potentials, in eV from the pure elements'": {"Ta-rich (where C vacancies cost nothing)": {"Ta": -0.85, "C": -0.63}, "C-rich": {"Ta": -1.48, "C": 0.0}}}, "values": {"migration barrier, eV": {"r²SCAN": 3.95, "PBEsol": 3.82, "RPBE": 3.62, "optB86b-vdW": 3.89}, "vacancy's formation energy, eV": {"against pure C": {"r²SCAN": 0.63, "PBEsol": 0.43, "RPBE": 0.42, "optB86b-vdW": 0.6}, "Ta-rich (where C vacancies cost nothing)": {"r²SCAN": 0.0, "PBEsol": 0.0, "RPBE": 0.0, "optB86b-vdW": 0.0}, "C-rich": {"r²SCAN": 0.63, "PBEsol": 0.43, "RPBE": 0.42, "optB86b-vdW": 0.6}}, "activation energy with equilibrium vacancies, eV": {"Ta-rich (where C vacancies cost nothing)": {"r²SCAN": 3.95, "PBEsol": 3.82, "RPBE": 3.62, "optB86b-vdW": 3.89}, "C-rich": {"r²SCAN": 4.16, "PBEsol": 3.87, "RPBE": 3.65, "optB86b-vdW": 4.04}}, "binding energy of the lowest pair, eV": {"r²SCAN": 0.42, "PBEsol": 0.38, "RPBE": 0.38, "optB86b-vdW": 0.45}, "activation energy at a fixed concentration of vacancies, eV": {"r²SCAN": 3.53, "PBEsol": 3.44, "RPBE": 3.24, "optB86b-vdW": 3.44}, "r²SCAN binding energy of a pair 5.46 Å apart, partly with the quicker settings, eV": 0.21, "the path's highest hop that moves the guest": {"in which": "the guest moves 2.95 Å", "its top over the lowest pair, eV": {"r²SCAN": 3.74, "PBEsol": 3.72, "RPBE": 3.49, "optB86b-vdW": 3.75}}, "directions": "That barrier is for travel in all three dimensions.", "agreement": "r²SCAN, PBEsol, RPBE and optB86b-vdW put the migration barrier from 3.62 to 3.95 eV, a spread of 8% of r²SCAN's value."}, "rates": {"about": "Each is log₁₀ of a rate in s⁻¹, as ν exp(−E/kT) with that functional's energy. ν is 12 THz, the frequency in a sine-shaped well of the limiting hop's r²SCAN height, length and mass. That leaves out the entropy and the number of equivalent hops, which can add two or more decades, and an error of 0.1 eV is 0.75 decades at 400 °C.", "one pair's passages over the highest saddle": {"100 °C": {"r²SCAN": -40.3, "PBEsol": -38.5, "RPBE": -35.8, "optB86b-vdW": -39.4}, "400 °C": {"r²SCAN": -16.5, "PBEsol": -15.5, "RPBE": -14.0, "optB86b-vdW": -16.0}, "800 °C": {"r²SCAN": -5.5, "PBEsol": -4.9, "RPBE": -3.9, "optB86b-vdW": -5.2}}}, "the lowest form, in r²SCAN": {"form": "The guest is on a site of C, 0.19 Å from its centre. Empty site: C (4.3 Å from the guest).", "guest's nearest atoms' distances, Å": {"Ta": [2.54, 2.54, 2.54, 2.54, 2.54, 2.62], "C": [3.04, 3.04, 3.04, 3.04, 3.18, 3.18, 3.18, 3.19]}, "guest's Bader charge, e": -0.79, "guest's Bader volume, Å³": 18.9, "guest's moment, μB": 0.0, "relaxation volume, Å³": 17.4, "atoms around the guest (x y z from it, Å)": "Ta -0.24 0.00 2.53; Ta -0.24 2.53 0.00; Ta -0.23 -2.53 0.00; Ta -0.23 0.00 -2.53; Ta 2.54 0.00 0.00; Ta -2.62 -0.01 -0.01; C 2.05 2.24 0.00; C 2.05 0.00 2.24; C 2.05 0.00 -2.24; C 2.05 -2.24 0.00; C -0.20 2.25 2.25; C -0.19 -2.25 2.25; C -0.19 2.25 -2.25; C -0.19 -2.25 -2.25; C -2.43 0.00 -2.25; C -2.43 -2.25 0.00; C -2.43 2.25 0.00; C -2.43 0.00 2.25"}, "the highest saddle, in r²SCAN": {"on a hop in which": "an atom of C moves 3.15 Å", "that atom's nearest atoms' distances, Å": {"Ta": [2.02, 2.04, 2.16, 2.5], "Sb": [2.09], "C": [2.47]}, "guest's nearest atoms' distances, Å": {"C": [2.09], "Ta": [2.51, 2.53, 2.54, 2.55, 2.57, 2.59]}, "guest's Bader charge, e": -0.31, "guest's Bader volume, Å³": 17.1, "guest's moment, μB": 0.0, "relaxation volume, Å³": 24.3, "atoms around the guest (x y z from it, Å)": "C 0.85 1.47 1.23; Ta -2.51 0.06 0.06; Ta 0.08 0.07 -2.52; Ta 0.13 -2.53 0.11; Ta 2.55 0.00 0.13; Ta 0.10 -0.05 2.57; Ta -0.11 2.58 -0.15; C -2.16 -2.20 0.06; C 0.07 -2.20 -2.17; C -2.18 0.03 -2.19; C -2.15 0.04 2.28; C 2.29 0.04 -2.17; C -2.21 2.30 0.02; C 2.32 -2.21 0.06; C 0.07 -2.23 2.31; C 0.04 2.29 -2.26; C 2.40 -0.08 2.38"}, "path": {"about": "Energies here are r²SCAN's with the quicker settings, over form A, which is the lowest with the final ones. These hops can be repeated without end, and each round advances the guest by 1.58 Å along [1 0 1] on average.", "forms": {"A": {"energy, eV": 0.0, "form": "The guest is on a site of C, 0.19 Å from its centre. Empty site: C (4.3 Å from the guest)."}, "B": {"energy, eV": 0.33, "form": "The guest is on a site of C, 0.1 Å from its centre. Empty site: C (3.1 Å from the guest)."}}, "hops": [{"from": "B", "to": "B", "in which": "an atom of C moves 3.15 Å", "top, eV": 3.87}, {"from": "B", "to": "B", "in which": "the guest moves 2.95 Å", "top, eV": 3.57}]}, "notes_on_the_results": {"doubts": ["In r²SCAN the guest and a vacancy on the C sites still attract by 0.21 eV when 5.46 Å apart. If that comes from the cell's size, that site's solution, binding and activation energies are off by up to as much."]}, "run_times": ["r²SCAN relaxation of the perfect supercell, in our DFT code (128 atoms): 65 s on 16 vCPUs (AMD EPYC).", "r²SCAN single points at the full cutoff, on the fine mesh with a search for lower electronic states, and on the coarse mesh, in our DFT code, 2 runs (127 to 128 atoms): 639 to 843 s each on 16 vCPUs (AMD EPYC).", "single points in PBEsol, RPBE, optB86b-vdW, in our DFT code, 2 runs (127 to 128 atoms): 100 s each on 8 vCPUs (AMD EPYC).", "relaxations of a reference crystal or molecule in each functional, in our DFT code, 8 runs (1 to 8 atoms): 4 to 56 s each on 8 vCPUs (AMD EPYC).", "a search for forms and paths with the learned potential PET-OMat-S 1.0, which only proposes structures (127 atoms): 1,030 s on 8 vCPUs (Intel Xeon).", "a stretch of the search for the lowest path, which is many r²SCAN relaxations and elastic bands, in our DFT code, 2 runs (127 atoms): 132 to 200 s each on one H100.", "a search for forms and paths with the learned potential PET-MAD-S 1.6, which only proposes structures (127 atoms): 3,219 s on 8 vCPUs (AMD EPYC).", "r²SCAN single points at the full cutoff, on the fine mesh with a search for lower electronic states, and on the coarse mesh, in our DFT code, 5 runs (127 to 128 atoms): 30 to 34 s each on one H100.", "single points in PBEsol, RPBE, optB86b-vdW, in our DFT code, 2 runs (127 to 128 atoms): 9 to 21 s each on one H100.", "a search for single sites' forms with the learned potential PET-OMat-S 1.0, which only proposes structures, 2 runs (127 to 128 atoms): 94 to 240 s each on 4 vCPUs (AMD EPYC, Intel Xeon).", "r²SCAN relaxations of one site, in our DFT code, 2 runs (127 to 128 atoms): 63 to 123 s each on 8 vCPUs (AMD EPYC, AMD EPYC 9755)."]}